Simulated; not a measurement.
{"formula": "Li7Sn2", "space_group": "Cmmm", "property": "orbital make-up of the electronic states", "method": {"name": "r²SCAN, with Löwdin's projections of the states", "program": "our DFT code", "known_error": "In our tests on 61 crystals, our DFT code and VASP agreed within 0.05 eV on a centre and 1 point on a share nine times in ten, but another choice of orbitals often changes a share by 10 to 60% of itself, and typically moves a centre by 0.1 eV, or by 0.3 for an early metal's d and 0.7 for a metal's p."}, "notes": ["Our DFT code projects the states on free atoms' orbitals, made orthogonal by Löwdin's method, and our own script averages over energy, so counts and shares are approximate.", "A shell's centre is the mean energy of the middle 80% of its filled states, over all its element's atoms, and its marks are the means around their 10% and 90% points. Its count includes its share of the bonds, so a formally empty shell has one too.", "Energies are from the Fermi level, and states are counted down to −17 eV. A shell may have gaps between its marks, so its centre is a mean and needn't be a level. Weight in a distant band can pull a mark far out, and the centre too.", "Densities of states are of both spins, and are converged to about 5%, except beside narrow peaks and in dips. Those at the Fermi level are averaged over about 0.1 eV, so beside a steep edge they take in its tail.", "These states are calculated without spin–orbit coupling, which would split Sn 5p."], "caution": "Some of these results are doubtful; see the notes after them.", "structure": {"cell": {"a": 9.786, "b": 13.825, "c": 4.713}, "sites": [["Li", "2a", 0, 0, 0], ["Li", "2c", 0.5, 0, 0.5], ["Li", "4g", 0.3443, 0, 0], ["Li", "4j", 0, 0.1737, 0.5], ["Li", "8p", 0.186, 0.1582, 0], ["Li", "8q", 0.1576, 0.3399, 0.5], ["Sn", "4h", 0.1617, 0, 0.5], ["Sn", "4i", 0, 0.3186, 0]], "relaxed_in": "r²SCAN", "starting_structure": "a measured one from the Crystallography Open Database"}, "values": {"filled_shells": {"Sn 5s": {"electrons_per_atom": 1.5, "centre_eV": -7.21, "lower_mark_eV": -8.3, "upper_mark_eV": -4.6}, "Sn 5p": {"electrons_per_atom": 4.1, "centre_eV": -1.8, "lower_mark_eV": -3.2, "upper_mark_eV": -0.7}}, "states_at_the_fermi_level_per_eV_per_atom": 0.14, "mean_states_per_eV_per_atom_in_ranges_from_the_fermi_level": {"−1.5 to 0 eV": 0.32, "−0.3 to 0 eV": 0.14, "0 to 0.3 eV": 0.14, "0 to 1.5 eV": 0.19}, "shares_at_the_fermi_level_percent": {"Sn 5p": 51, "Sn 5s": 2, "the rest": 47}, "states_at_the_fermi_level_per_eV_per_atom_of_its_element": {"Sn 5s": 0.013, "Sn 5p": 0.32}}, "ground_state": {"method": "r²SCAN", "program": "our DFT code", "energy_above_hull_meV_per_atom": 3, "magnetic_order": "none"}, "notes_on_the_results": {"notes": ["Within 1.5 eV of the Fermi level the density of states, per eV and atom and averaged over about 0.1 eV, is highest (0.48) at −1.15 eV. Within 1.5 eV of the Fermi level it is lowest (0.099) at +0.50 eV.", "The rest of the states lies in shells that aren't named, such as most elements' outer s, or in no orbital, as between the atoms. At the Fermi level it is so large that the named shells are a poor description. Most metals' empty p shells aren't projected on, so their neighbours' counts and shares take in part of that weight."]}, "run_times": {"this_property": ["Our DFT code, r²SCAN single point with density of states (18 atoms, 200 k-points, 1,134-point k-mesh for the density of states): 32 s on 16 vCPUs (AMD EPYC)."]}}